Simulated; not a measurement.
{"formula": "TaVSn", "space_group": "Cmcm", "property": "plasma frequency and Fermi velocity", "method": {"name": "r²SCAN", "program": "The DFT code and BoltzTraP2 26.3.1", "known_error": "In our tests on 28 metals, its plasma frequencies missed the measured ones by 13% in the median and were mostly too high, most of all in the magnets Fe and FeSn, at 1.7 and 2.6 times the measured."}, "notes": ["BoltzTraP2 interpolated the bands from 1984 irreducible k-points. The sums over the Fermi surface are at 300 K, without spin–orbit coupling, averaged over magnetic domains. The plasma frequency is Drude's, unscreened. All electrons are taken to have one mean free path λ, which isn't calculated. Correlations that make electrons heavier are left out.", "These are the figures of the magnetic order that is given, and can change much with that order.", "The remaining notes are on the crystal's structure and ground state.", "r²SCAN puts grey tin, the reference for Sn, about 0.1 eV per atom too far below white tin, the metal (against the real difference in Mehl et al., arXiv:2010.07168). So a metal's formation energy can be about 0.1 eV too high for each Sn atom, as our fit to measured intermetallics also finds, with a wide scatter. That changes its energy above the hull only where elemental Sn is a competing phase.", "r²SCAN can give a metal moments that are too large, or that the real one lacks, and can choose the wrong order.", "r²SCAN's large moments on V made several metals' volumes over 5% too large in our tests."], "caution": "The crystal's structure or ground state is in some doubt; see the notes after the results.", "structure": {"cell": {"a": 3.482, "b": 13.645, "c": 4.481}, "sites": [["Ta", "4c", 0, 0.2379, 0.25], ["V", "4c", 0, 0.5754, 0.25], ["Sn", "4c", 0, 0.9081, 0.25]], "relaxed_in": "r²SCAN", "starting_structure": "a calculated one from the Alexandria database"}, "values": {"plasma_frequency_eV": 2.15, "rms_fermi_velocity_1e5_m_per_s": 2.31, "resistivity_times_mean_free_path_1e-16_ohm_m2": 26.7, "lowest_plasma_frequency_eV": 1.89, "highest_plasma_frequency_eV": 2.59, "resistivity_times_mean_free_path_along_best_axis_1e-16_ohm_m2": 19.8, "resistivity_times_mean_free_path_along_worst_axis_1e-16_ohm_m2": 34.4}, "ground_state": {"method": "r²SCAN", "program": "dft", "energy_above_hull_meV_per_atom": 79, "magnetic_order": "antiferromagnetic"}, "notes_on_the_results": {"notes": ["The plasma frequency is 2.59 eV along c, 1.91 along a and 1.89 along b, with a root mean square of 2.15. On their own k-mesh, these sums have 0.59 states per eV and atom at the Fermi level.", "The resistivity times λ is 19.8 × 10⁻¹⁶ Ω m² along c, 30.7 along b and 34.4 along a, with a harmonic mean of 26.7.", "The remaining notes are on the crystal's structure and ground state.", "In its magnetic order, a distortion strains the crystal by up to 0.2%, which is averaged out in the structure that is given."]}, "run_times": {"this_property": ["r²SCAN single point with band energies, 9 runs (12 atoms, 420 k-points, spin-polarised): from 16 s (bands at 275 k-points) to 1.9 min (bands at 661 k-points) on 16 vCPUs, summing to 9.0 min.", "BoltzTraP2, band interpolation and Boltzmann transport, 4 runs (12 atoms, 14 bands): from 4 s (100 irreducible k-points) to 27 s (1,984 irreducible k-points) on 4 vCPUs (AMD EPYC), summing to 43 s.", "Together these used 2.4 vCPU-hours."]}}